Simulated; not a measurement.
{"formula": "KCa2Ta3O10", "space_group": "P4/mmm", "property": "refractive index and optical absorption", "method": {"name": "r²SCAN by independent particles, moved to HSE06's gap, without excitons, local fields, phonons or spin–orbit coupling", "program": "dft", "known_error": "In our tests on 54 crystals with direct gaps over 1.2 eV, it missed the refractive index measured below the gap by 3% on average, while Abbe numbers were about a quarter too high, and absorption near the edge was often only half the measured."}, "notes": ["The onsets share the error of HSE06's gap. In our tests on 25 oxides of early transition metals to which it gave 2 to 4 eV, HSE06 missed the measured gap, mostly an edge of absorption, by 0.4 eV on average, and was usually too wide.", "The remaining notes are on the crystal's structure and ground state.", "The gap in r²SCAN is typically 20 to 30% too narrow, by our tests."], "caution": "Some of these results are doubtful; see the notes after them.", "values": {"refractive_index_at_long_wavelengths": 1.93, "electronic_permittivity": 3.72, "refractive_index_at_589_nm": 1.97, "refractive_index_at_589_nm_by_polarisation": {"across c": 1.95, "along c": 2.0}, "birefringence_at_long_wavelengths": 0.054, "birefringence_at_589_nm": 0.054, "abbe_number": 34, "onset_of_direct_absorption_at_1_per_μm_eV": 4.88, "onset_above_band_gap_eV": 1.18, "onset_of_direct_absorption_at_10_per_μm_eV": 5.76, "direct_absorption_at_589_nm_per_μm": 0, "efficiency_of_an_ideal_solar_cell_0.5_μm_thick_by_direct_absorption_percent": 0.0}, "structure": {"cell": {"a": 3.896, "c": 15.029}, "sites": [["K", "1a", 0, 0, 0], ["Ca", "2g", 0, 0, 0.3492], ["Ta", "1d", 0.5, 0.5, 0.5], ["Ta", "2h", 0.5, 0.5, 0.2168], ["O", "2e", 0, 0.5, 0.5], ["O", "2h", 0.5, 0.5, 0.0985], ["O", "2h", 0.5, 0.5, 0.3701], ["O", "4i", 0, 0.5, 0.2454]], "relaxed_in": "r²SCAN", "starting_structure": "a guess, made by putting other elements into a known structure and scaling its cell"}, "ground_state": {"method": "r²SCAN", "program": "dft", "energy_above_hull_meV_per_atom": 71, "magnetic_order": "none"}, "notes_on_the_results": {"notes": ["Every transition is moved up by 1.01 eV, which makes the least direct gap 4.08 eV, as in HSE06. The band gap in HSE06 is 3.70 eV, and without phonons nothing is absorbed between the two.", "The transition across r²SCAN's least direct gap, at Γ, is forbidden or nearly so: its Kane energy 2|p|²/m is under 0.01 eV. The first transition at that point whose mean Kane energy is 1 eV or more lies 0.79 eV higher.", "Direct absorption that is under 1 per μm, but can still matter in a thick piece, begins at the least direct gap of 4.08 eV.", "Some polarisation reaches 1 per μm at 4.87 eV, and at 5.78 eV all of them do, a spread of 0.91 eV. By axis, it is first reached at 4.87 eV across c and 5.78 eV along c.", "Up to 11 eV, the mean ε₂, smoothed by 0.1 eV, has peaks of 5.8 at 7.6 eV and 4.2 at 10.4 eV.", "Spin–orbit coupling, which is left out, narrows the least direct gap by 0.06 eV, and may move the onsets by as much.", "The remaining notes are on the crystal's structure and ground state.", "Another structure of this formula, one from the Materials Project in space group Amm2, lies 8 meV per atom below the crystal."]}, "run_times": {"this_property": ["HSE06 single point with band energies (16 atoms, 36 k-points, bands at 4 k-points): 15 s on 16 vCPUs (Intel Xeon).", "r²SCAN single point with independent-particle optics (16 atoms, 72 k-points, 36-point k-mesh for the optics, 138 bands, k·p interpolation between the k-points): 97 s on 4 vCPUs (Intel Xeon).", "r²SCAN single point with independent-particle optics (16 atoms, 72 k-points, 1 k-point for the optics, 51 empty bands): 23 s on 4 vCPUs (Intel Xeon).", "Together these used 12 vCPU-minutes."]}}